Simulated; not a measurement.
{"formula": "La4Sn2Si", "space_group": "C2/m", "property": "relaxed structure and formation energy", "method": {"name": "r²SCAN", "program": "dft", "known_error": "On alloys and other crystals with few anions or none in our tests, it missed measured formation enthalpies by 0.05 eV per atom and volumes by 1.5% on average. Its competing phases and elements may have used any of our builds. Put on one zero, their energies agreed within 0.13 meV per atom in nine of ten, but about one magnetic run in fifty ended in another state."}, "notes": ["A learned potential took the relaxation's first steps, and DFT finished it. No distortion of lower symmetry was looked for, except any that an order of spins or orbitals brings, so the crystal may be unstable against one.", "The values with spin–orbit coupling rest on a further run, with no atom moved and the spins started along c. All the others leave it out.", "The hull is built from a list of measured and predicted phases of these elements, in the same method. Most of those were relaxed by a learned potential and then loosely by DFT, which in a few left the potential's cell as it was.", "The states at the Fermi level are averaged over about 0.1 eV.", "A label such as La1 counts that element's sites, in the structure's order.", "The formation energy is relative to double hcp La, grey Sn and diamond Si.", "Our list of phases has no other structure of this formula, so none was compared.", "r²SCAN puts grey tin, the reference for Sn, about 0.1 eV per atom too far below white tin, the metal (against the real difference in Mehl et al., arXiv:2010.07168). So a metal's formation energy can be about 0.1 eV too high for each Sn atom, as our fit to measured intermetallics also finds, with a wide scatter. That changes its energy above the hull only where elemental Sn is a competing phase."], "caution": "Some of these results are doubtful; see the notes after them.", "structure": {"cell": {"a": 11.986, "b": 4.776, "c": 9.23, "beta": 121.17}, "sites": [["La", "4i", 0.0847, 0, 0.3683], ["La", "4i", 0.3228, 0, 0.9331], ["Sn", "4i", 0.3641, 0, 0.3437], ["Si", "2a", 0, 0, 0]], "relaxed_in": "r²SCAN", "before_relaxation": {"source": "a calculated one from the Alexandria database", "space_group": "C2/m", "cell": {"a": 11.788, "b": 4.804, "c": 9.142, "beta": 120.41}, "sites": [["La", "4i", 0.0819, 0, 0.3684], ["La", "4i", 0.3246, 0, 0.9375], ["Sn", "4i", 0.3603, 0, 0.3408], ["Si", "2a", 0, 0, 0]]}}, "values": {"formation_energy_eV_per_atom": -0.812, "energy_above_hull_meV_per_atom": 63, "cohesive_energy_eV_per_atom": 4.66, "band_gap_eV": 0.0, "states_at_fermi_level_per_eV_per_atom": 0.48, "unenhanced_sommerfeld_coefficient_mJ_per_K2_per_mol_of_atoms": 1.13, "density_g_per_cm3": 6.03, "volume_Å3_per_atom": 32.29, "magnetic_order": "ferromagnetic", "kind_of_order_is_decided_in_this_method": true, "net_moment_μB_per_formula_unit": 1.45, "formation_energy_with_spin_orbit_eV_per_atom": -0.814, "band_gap_with_spin_orbit_eV": 0.0, "states_at_fermi_level_with_spin_orbit_per_eV_per_atom": 0.49, "dimensions_of_bonding": 3, "is_polar": false, "nearest_neighbours_Å": {"La–Si": 3.0, "Sn–Sn": 3.03}, "neighbours": {"La1": "1 Si at 3.00 Å, 5 Sn (2 at 3.38, 1 at 3.47 and 2 at 3.48 Å) and 1 La at 3.89 Å", "La2": "2 Si at 3.04 Å (104° apart), 3 Sn (2 at 3.37 and 1 at 3.56 Å) and 3 La (2 at 3.54 and 1 at 3.76 Å)", "Sn": "1 Sn at 3.03 Å and 8 La at 3.37 to 3.56 Å", "Si": "6 La (2 at 3.00 and 4 at 3.04 Å) [octahedron, angles 76 to 104°]"}, "shortest_distances_of_other_pairs_Å": {"Sn–Si": 3.84}, "lowest_mixture_of_other_formulas": [{"formula": "La4Sn3", "space_group": "I-43d", "share_of_atoms": 0.667, "formation_energy_eV_per_atom": -0.931, "structure_is_by_analogy": true}, {"formula": "La4Si3", "space_group": "I-43d", "share_of_atoms": 0.333, "formation_energy_eV_per_atom": -0.762, "structure_is_by_analogy": true}], "energy_above_that_mixture_meV_per_atom": 63}, "notes_on_the_results": {"notes": ["DFT often gives a metal weak moments that the real one lacks, so this one's may not be real."]}, "run_times": {"relaxation_and_ground_state": ["The learned potential PET-MAD, first guess at the structure, which DFT may not use (7 atoms): 10 s on 4 vCPUs (Intel Xeon).", "r²SCAN single point, 5 runs (7 atoms): from 14 s (180 k-points, light settings) to 73 s (180 k-points, spin-polarised, light settings) on 4 vCPUs (AMD EPYC), summing to 2.8 min.", "r²SCAN single point, 7 runs: from 11 s (7 atoms, 192 k-points, spin-polarised, light settings) to 27 s (14 atoms, 96 k-points, spin-polarised, light settings) on 16 vCPUs (AMD EPYC), summing to 2.3 min.", "r²SCAN relaxation, 2 runs (7 atoms, 192 k-points): 14 s (5 steps) and 25 s (spin-polarised, 6 steps) on 16 vCPUs (AMD EPYC).", "r²SCAN single point with band energies (7 atoms, 450 k-points, bands at 290 k-points, spin-polarised): 38 s on 16 vCPUs (AMD EPYC).", "r²SCAN single point with density of states (7 atoms, 100 k-points, 800-point k-mesh for the density of states, spin-polarised): 19 s on 16 vCPUs (AMD EPYC).", "r²SCAN+SOC single point with density of states (7 atoms, 100 k-points, 800-point k-mesh for the density of states): 76 s on 16 vCPUs (AMD EPYC).", "Together these used 95 vCPU-minutes."]}}